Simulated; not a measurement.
{"formula": "AuZn12Ga6", "space_group": "R-3", "property": "electric field gradients and quadrupole couplings", "method": {"name": "r²SCAN", "program": "dft", "known_error": "These runs use's own PAW data, which differ from the ground state's."}, "notes": ["The gradients are for atoms at rest. Vzz is the tensor's principal value of largest size. A coupling is the size of eQVzz/h, for the isotope's tabulated quadrupole moment Q (Stone, IAEA, INDC(NDS)-0833, 2021). A site's number counts its element's sites in the structure's order.", "Spin–orbit coupling is left out, which can move the gradients at and beside Au. In our tests it moved some heavy elements' by next to nothing, and Bi's in Bi₂Se₃ by over half."], "caution": "Some of these results are doubtful; see the notes after them.", "values": {"sites": {"Au": {"Vzz_1e21_V_per_m2": 27.5, "asymmetry": 0.0, "Vzz_axis": "along c", "isotope": "197Au", "quadrupole_coupling_size_MHz": 363, "highest_NQR_line_MHz": 182}, "Zn1": {"Vzz_1e21_V_per_m2": 4.44, "asymmetry": 0.36, "isotope": "67Zn", "quadrupole_coupling_size_MHz": 13.1, "highest_NQR_line_MHz": 3.83}, "Zn2": {"Vzz_1e21_V_per_m2": -1.91, "asymmetry": 0.76, "isotope": "67Zn", "quadrupole_coupling_size_MHz": 5.62, "highest_NQR_line_MHz": 1.55}, "Ga": {"Vzz_1e21_V_per_m2": 5.06, "asymmetry": 0.49, "isotope": "69Ga", "quadrupole_coupling_size_MHz": 20.9, "highest_NQR_line_MHz": 10.9}}}, "structure": {"cell": {"a": 10.439, "c": 10.274}, "sites": [["Au", "3a", 0, 0, 0], ["Zn", "18f", 0.0486, 0.2565, 0.9337], ["Zn", "18f", 0.0524, 0.2565, 0.4421], ["Ga", "18f", 0.0333, 0.1689, 0.6932]], "relaxed_in": "r²SCAN", "starting_structure": "a calculated one from the Alexandria database"}, "ground_state": {"method": "r²SCAN", "program": "dft", "energy_above_hull_meV_per_atom": 85, "magnetic_order": "none"}, "notes_on_the_results": {"notes": ["By Löwdin's projections in the DFT code, Au's d orbitals hold 9.76 electrons, and dxy + dx²−y² − (dxz + dyz)/2 − dz² is −0.06, with z along the axis of Vzz. These counts move charge from anions to cations, so they compare only between sites with like neighbours, and to about 0.03 electron. A positive imbalance makes Vzz more positive, but uneven p orbitals, which aren't counted, often outweigh it.", "The gradient at Au is less sure than the known error says. Those of linear gold(I) were 11 to 38% too small, and those of square-planar gold(III) up to 1.9 mm/s off, most of all where the measured one is near zero.", "At Zn1, Zn2 and Ga, a coarser mesh of k-points may change the gradient by up to a quarter, or by 0.04 × 10²¹ V/m² where it is small."]}, "run_times": {"this_property": ["r²SCAN single point with electric field gradients (19 atoms, 540 k-points): 56 s on 4 vCPUs (Intel Xeon).", "r²SCAN single point with electric field gradients on a coarser k-mesh as a check (19 atoms, 275 k-points): 70 s on 4 vCPUs (Intel Xeon).", "r²SCAN single point (19 atoms, 275 k-points): 13 s on 16 vCPUs (AMD EPYC).", "Together these used 12 vCPU-minutes."]}}